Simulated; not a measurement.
{"formula": "Ag2SbTe2Se", "space_group": "Cmc2_1", "property": "Mössbauer parameters", "of": {"nucleus": "121Sb"}, "method": {"name": "r²SCAN+rVV10", "program": "dft", "known_error": "In our tests its isomer shifts missed 16 measured ones by 0.5 mm/s on average, and its quadrupole couplings missed 83 measured ones of various elements, three of them Sb's, by 10% in the median."}, "notes": ["The parameters are for atoms at rest. Velocities are for the γ ray of 37.13 keV. The coupling is eQVzz, for the ground level's tabulated quadrupole moment Q of −543 mb (Stone, IAEA, INDC(NDS)-0833, 2021).", "The isomer shift is against InSb, from the density at the nucleus by a straight line that is fitted to the measured shifts of 16 sites. In our tests that line put InSb itself at +0.47 mm/s, and not at zero. How well it ranks similar crystals hasn't been tested.", "Spin–orbit coupling is left out, which can move the gradients at and beside Sb and Te. In our tests it moved some heavy elements' by next to nothing, and Bi's in Bi₂Se₃ by over half."], "caution": "The crystal's structure or ground state is in some doubt; see the notes after the results.", "values": {"sites": {"Sb": {"isomer_shift_mm_per_s": -4.27, "quadrupole_coupling_mm_per_s": 6.84, "Vzz_1e21_V_per_m2": -15.6, "asymmetry": 0.06, "Vzz_axis": "at 42° to its shortest bond (to Se)"}}}, "structure": {"cell": {"a": 12.175, "b": 7.247, "c": 7.968}, "sites": [["Ag", "8b", 0.163, 0.2448, 0], ["Sb", "4a", 0, 0.2433, 0.5215], ["Te", "8b", 0.1691, 0.0964, 0.3161], ["Se", "4a", 0, 0.4376, 0.8851]], "relaxed_in": "r²SCAN+rVV10", "starting_structure": "a calculated one from the Alexandria database"}, "ground_state": {"method": "r²SCAN+rVV10", "program": "dft", "energy_above_hull_meV_per_atom": 115, "magnetic_order": "none"}, "notes_on_the_results": {"notes": ["By Löwdin's projections, Sb's valence shell holds 1.84 s and 2.74 p electrons, of which the p orbital along the axis of Vzz holds 1.02 electrons, and the two across it 0.86 each on average. These counts move charge from anions to cations, so they compare only between sites with like neighbours, and to about 0.03 electron. In our tests an imbalance of under 0.2 electron followed the gradient poorly. In a few test crystals an s electron was worth about −19 mm/s of shift, and a p electron +1.", "The remaining notes are on the crystal's structure and ground state.", "The crystal's relaxation moved far from the starting structure."]}, "run_times": {"this_property": ["r²SCAN+rVV10 single point with electric field gradients, 2 runs (12 atoms): 21 s (240 k-points) and 33 s (576 k-points) on 16 vCPUs (AMD EPYC).", "r²SCAN+rVV10 single point (12 atoms, 240 k-points): 30 s on 16 vCPUs (AMD EPYC).", "Together these used 22 vCPU-minutes."]}}